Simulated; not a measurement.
{"material": "amorphous SiO₂/largely crystalline HfO₂ with an oxide layer of 75% Sr and 25% Ta", "family": "dipole layers between amorphous silica and largely crystalline hafnia", "design": {"dopant": "Sr", "codopant": "Ta", "share": 25}, "added_cations_1e14_per_cm2": {"Sr": 5.44, "Ta": 1.81}, "method": "Learned potentials made this structure. NEP89 quenched the two films, and PET-MAD relaxed them, and then, with every mass set to 25 u, melted the middle of the stack at 5000 K, held it at 3200 K for 4.5 ps, cooled it to 1400 K in 9 ps and then to 100 K, and relaxed it. r²SCAN at 500 eV (PAW, Γ point, dipole correction) then relaxed it for up to 12 steps, towards 0.12 eV/Å. Atoms tagged 0 stayed where the potentials put them, and those tagged 2 moved as one body. The undoped stacks' and crystalline oxides' values were calculated beforehand in the DFT code, with the same PAW files. A threshold shift is the vacuum step of a blank, which is the same stack with a layer of HfO₂, less this stack's.", "check_against_measurements": "This method missed its check: for six elements, differences between mean shifts were 0.32 V off, where 0.25 was allowed and predicting no change gives 0.44. That supports a large change's direction, and not its size. The other quantities are unchecked. Measured with Sr alone, in other stacks: the most negative of five caps of unknown dose (Kirsch et al., Applied Physics Letters, 2008), whose shifts were 0.25 to 0.6 V in size (Sivasubramani et al., VLSI Symposium 2007).", "limits": "There is no silicon channel, gate metal or fixed charge, and the layer was put at the interface by hand. The potentials have no explicit long-range electrostatics. PET-MAD's energies favour large dipoles more than r²SCAN's do, so it probably exaggerates differences between layers. The slab's free faces can set its gap. The melt's height is fixed by an assumed volume for each oxide, which the added thickness mostly repeats.", "note": "This is one small glass. Its step scatters from glass to glass by 0.6 to 1.2 V, depending on the layer, so only the mean of many is a prediction. A state's shares are as the DFT code divides it among the atoms, and another division would give other shares.", "zero_of_the_shifts": "The blank only adds HfO₂ to HfO₂, which should shift nothing, yet its vacuum step lies 0.26 ± 0.05 V from that of the stack with no layer, for an unknown cause. So the zero of these shifts is unsure by about that much, and those from the blank were mostly more negative than the measured ones.", "threshold_shift_of_all_cells_V": {"mean": -0.908, "standard_error": 0.078, "cells": 128, "mean_from_the_stack_with_no_layer": -0.643}, "r2SCAN": {"vacuum_step_hafnia_less_silica_eV": -0.893, "slab_gap_eV": 4.302, "highest_filled_state_shares": {"O": 0.93, "Si": 0.0, "Hf": 0.04, "Sr": 0.02, "Ta": 0.0}, "lowest_empty_state_shares": {"O": 0.43, "Si": 0.0, "Hf": 0.53, "Sr": 0.01, "Ta": 0.02}, "threshold_shift_V": -0.787, "largest_force_left_eV_per_angstrom": 0.076, "dopants": {"Sr": {"effective_coordination_number": 5.45, "oxygen_bond_angstrom": 2.547, "share_of_its_oxygens_on_Si": 0.44, "share_of_its_oxygens_on_Hf": 0.48}, "Ta": {"effective_coordination_number": 4.31, "oxygen_bond_angstrom": 1.888, "share_of_its_oxygens_on_Si": 0.25, "share_of_its_oxygens_on_Hf": 0.5}}, "Si_O_Si_bridges": 43, "oxygens_on_one_Si": 10, "O_O_bonds": 0}, "structure_from_the_learned_potentials": {"cell_angstrom": [10.5, 10.5, 29.0], "elements": "O O Si O O Si O Si Si O O O Si O O O O O O O O O O Si O O O O O Si Si O Si Si O O O O Si O O O O Si Si O Si Si Si O O Si Si O Si O O O Si O O O Si O Si O O Si O O O Si O O Hf O O O Hf O Hf O O O O O O Hf O O Hf O O O O O Hf O Hf O Hf O Hf O Hf Hf O Hf Hf Hf O Hf O O Hf O O Hf O Hf O Hf O O O O O O O O Hf Hf O Hf O O O O Hf O Hf O O O Sr Sr Ta Sr O O O O Sr Sr O O O Sr O O O O Ta", "tags": "1011100100000111101111000110011001011110001000101000001011010010000110101212212112111221121111211222112222122221212121221122122111121112222112121111111111111111111", "positions_angstrom": [[4.956, 9.327, 12.009], [4.267, 9.809, 8.649], [2.13, 2.657, 10.352], [10.349, 3.323, 13.284], [0.64, 2.35, 10.954], [1.011, 0.326, 6.602], [6.202, 9.382, 6.729], [7.864, 0.226, 12.025], [4.406, 6.244, 7.071], [1.91, 1.123, 5.5], [3.037, 5.492, 7.461], [6.726, 3.792, 5.041], [10.164, 8.204, 6.489], [1.219, 6.743, 9.794], [9.345, 0.963, 12.268], [7.274, 10.389, 13.513], [8.628, 3.327, 11.333], [7.624, 4.59, 7.459], [2.154, 9.203, 10.215], [5.005, 2.918, 13.382], [3.114, 3.265, 11.474], [2.756, 1.244, 9.85], [8.337, 10.475, 7.719], [10.288, 6.881, 9.031], [7.386, 8.302, 8.768], [1.927, 3.791, 9.202], [8.184, 9.356, 11.196], [5.408, 3.419, 7.323], [9.9, 5.67, 8.025], [7.543, 9.378, 14.876], [5.378, 6.969, 14.662], [10.489, 1.35, 7.307], [3.357, 1.663, 6.027], [2.172, 7.654, 10.822], [8.288, 2.269, 6.388], [1.554, 7.681, 12.268], [3.77, 7.198, 10.779], [2.998, 4.576, 13.727], [7.775, 8.02, 10.303], [9.252, 4.658, 5.537], [2.946, 2.609, 7.308], [0.332, 9.541, 5.876], [6.155, 8.439, 14.933], [2.288, 4.052, 7.636], [7.985, 3.82, 6.069], [8.599, 2.178, 9.023], [7.661, 2.584, 10.254], [4.647, 9.438, 7.108], [2.779, 10.261, 9.189], [0.233, 6.815, 5.854], [1.908, 10.267, 7.826], [6.268, 4.406, 8.312], [8.918, 1.454, 7.626], [4.84, 5.424, 5.705], [3.422, 3.092, 13.078], [10.433, 8.205, 8.103], [7.665, 10.321, 16.213], [6.543, 3.698, 9.774], [7.622, 9.087, 7.383], [9.109, 7.078, 10.182], [4.16, 0.255, 6.255], [5.475, 5.844, 8.279], [9.923, 2.509, 11.981], [4.175, 7.852, 6.861], [10.364, 5.351, 6.492], [8.543, 8.26, 6.33], [1.026, 4.237, 6.635], [5.02, 7.795, 11.674], [5.128, 6.846, 13.03], [4.233, 2.712, 5.111], [7.046, 1.302, 11.074], [5.255, 3.833, 5.726], [10.055, 9.956, 18.102], [6.614, 0.752, 23.899], [6.656, 2.508, 19.683], [6.617, 4.251, 23.908], [1.362, 0.75, 23.899], [5.49, 0.842, 20.235], [2.658, 9.492, 23.53], [3.069, 6.411, 18.998], [6.831, 6.166, 19.863], [9.384, 2.499, 22.14], [3.884, 9.165, 17.02], [9.742, 1.688, 15.77], [1.838, 9.789, 14.907], [9.055, 7.751, 23.951], [6.662, 5.998, 21.947], [4.173, 4.584, 18.69], [5.45, 4.324, 20.315], [6.658, 9.501, 21.942], [1.275, 5.883, 19.785], [2.472, 1.292, 18.544], [5.497, 7.795, 20.365], [5.803, 9.522, 18.402], [6.663, 2.508, 21.945], [5.1, 2.688, 18.384], [9.359, 4.108, 18.343], [1.41, 5.996, 21.947], [2.66, 2.495, 23.533], [6.614, 7.753, 23.9], [7.025, 9.516, 19.9], [10.405, 2.406, 18.256], [7.91, 9.498, 23.525], [4.13, 9.494, 22.14], [10.496, 0.749, 22.425], [7.911, 2.497, 23.529], [4.396, 1.198, 16.299], [7.911, 5.998, 23.532], [2.659, 5.993, 23.534], [10.496, 7.748, 22.426], [3.804, 7.745, 23.957], [4.332, 0.587, 18.14], [3.808, 4.244, 23.959], [7.95, 0.734, 19.438], [5.244, 7.746, 22.429], [3.167, 9.404, 19.523], [4.133, 5.996, 22.146], [8.853, 0.874, 17.511], [1.362, 7.745, 23.902], [10.499, 4.249, 22.43], [0.028, 5.752, 18.275], [1.126, 9.443, 19.458], [9.055, 0.746, 23.95], [9.382, 9.5, 22.134], [5.559, 6.143, 18.309], [3.803, 0.74, 23.952], [1.413, 2.505, 21.946], [2.527, 4.04, 19.637], [0.097, 4.158, 20.281], [0.399, 0.68, 20.362], [4.3, 8.028, 18.668], [5.25, 4.248, 22.433], [9.048, 4.638, 16.398], [1.278, 2.384, 19.766], [7.957, 7.761, 19.398], [4.135, 2.498, 22.146], [1.409, 9.496, 21.943], [9.058, 4.247, 23.953], [5.244, 0.746, 22.427], [0.444, 7.726, 20.277], [2.392, 8.333, 16.012], [1.366, 4.248, 23.907], [1.415, 8.336, 17.72], [9.383, 5.998, 22.143], [9.6, 7.627, 17.022], [5.881, 3.27, 15.908], [9.492, 3.377, 15.047], [6.518, 4.693, 12.741], [6.504, 7.292, 10.997], [3.551, 4.469, 16.718], [7.9, 4.458, 19.662], [2.635, 1.86, 13.712], [4.494, 0.24, 13.878], [0.22, 9.256, 13.196], [1.258, 6.655, 15.524], [1.032, 3.885, 15.602], [3.861, 6.958, 15.337], [1.848, 1.528, 15.987], [7.745, 2.664, 17.839], [8.889, 8.541, 14.712], [7.82, 3.293, 14.319], [6.18, 5.643, 15.008], [2.37, 5.143, 15.386]]}, "structure_after_r2SCAN": {"cell_angstrom": [10.5, 10.5, 29.0], "elements": "O O Si O O Si O Si Si O O O Si O O O O O O O O O O Si O O O O O Si Si O Si Si O O O O Si O O O O Si Si O Si Si Si O O Si Si O Si O O O Si O O O Si O Si O O Si O O O Si O O Hf O O O Hf O Hf O O O O O O Hf O O Hf O O O O O Hf O Hf O Hf O Hf O Hf Hf O Hf Hf Hf O Hf O O Hf O O Hf O Hf O Hf O O O O O O O O Hf Hf O Hf O O O O Hf O Hf O O O Sr Sr Ta Sr O O O O Sr Sr O O O Sr O O O O Ta", "tags": "1011100100000111101111000110011001011110001000101000001011010010000110101212212112111221121111211222112222122221212121221122122111121112222112121111111111111111111", "positions_angstrom": [[4.987, 9.346, 11.864], [4.267, 9.809, 8.649], [2.125, 2.647, 10.304], [10.418, 3.356, 13.162], [0.644, 2.283, 10.884], [1.011, 0.326, 6.602], [6.202, 9.382, 6.729], [7.849, 0.245, 11.97], [4.406, 6.244, 7.071], [1.91, 1.123, 5.5], [3.037, 5.492, 7.461], [6.726, 3.792, 5.041], [10.164, 8.204, 6.489], [1.226, 6.735, 9.769], [9.327, 0.981, 12.211], [7.225, 10.428, 13.436], [8.648, 3.348, 11.272], [7.624, 4.59, 7.459], [2.138, 9.199, 10.206], [5.062, 3.034, 13.231], [3.14, 3.312, 11.352], [2.78, 1.24, 9.825], [8.337, 10.475, 7.719], [10.288, 6.881, 9.031], [7.386, 8.302, 8.768], [1.872, 3.782, 9.172], [8.194, 9.365, 11.162], [5.408, 3.419, 7.323], [9.9, 5.67, 8.025], [7.535, 9.397, 14.764], [5.392, 6.987, 14.576], [10.489, 1.35, 7.307], [3.357, 1.663, 6.027], [2.197, 7.634, 10.784], [8.288, 2.269, 6.388], [1.62, 7.634, 12.245], [3.792, 7.204, 10.678], [3.005, 4.65, 13.563], [7.784, 8.019, 10.294], [9.252, 4.658, 5.537], [2.946, 2.609, 7.308], [0.332, 9.541, 5.876], [6.156, 8.457, 14.83], [2.288, 4.052, 7.636], [7.985, 3.82, 6.069], [8.599, 2.178, 9.023], [7.651, 2.595, 10.235], [4.647, 9.438, 7.108], [2.781, 10.255, 9.186], [0.233, 6.815, 5.854], [1.908, 10.267, 7.826], [6.268, 4.406, 8.312], [8.918, 1.454, 7.626], [4.84, 5.424, 5.705], [3.478, 3.173, 12.948], [10.433, 8.205, 8.103], [7.683, 10.331, 16.092], [6.537, 3.713, 9.773], [7.622, 9.087, 7.383], [9.12, 7.082, 10.184], [4.16, 0.255, 6.255], [5.475, 5.844, 8.279], [9.935, 2.511, 11.906], [4.175, 7.852, 6.861], [10.364, 5.351, 6.492], [8.543, 8.26, 6.33], [1.026, 4.237, 6.635], [5.025, 7.802, 11.593], [5.074, 6.884, 12.958], [4.233, 2.712, 5.111], [7.026, 1.31, 11.026], [5.255, 3.833, 5.726], [10.025, 9.96, 17.959], [6.639, 0.772, 23.677], [6.668, 2.531, 19.476], [6.642, 4.271, 23.687], [1.388, 0.77, 23.678], [5.494, 0.856, 20.012], [2.683, 9.512, 23.308], [3.066, 6.429, 18.717], [6.838, 6.182, 19.648], [9.409, 2.519, 21.918], [3.884, 9.213, 16.804], [9.746, 1.704, 15.59], [1.902, 9.843, 14.672], [9.08, 7.771, 23.73], [6.687, 6.018, 21.725], [4.189, 4.599, 18.468], [5.46, 4.354, 20.096], [6.684, 9.521, 21.72], [1.31, 5.9, 19.572], [2.481, 1.278, 18.337], [5.512, 7.816, 20.136], [5.82, 9.531, 18.179], [6.688, 2.528, 21.723], [5.123, 2.706, 18.179], [9.39, 4.136, 18.178], [1.436, 6.016, 21.725], [2.686, 2.515, 23.311], [6.64, 7.772, 23.679], [7.038, 9.524, 19.68], [10.439, 2.429, 18.049], [7.935, 9.518, 23.304], [4.156, 9.514, 21.918], [10.522, 0.769, 22.204], [7.936, 2.517, 23.308], [4.416, 1.231, 16.104], [7.936, 6.018, 23.31], [2.684, 6.013, 23.313], [10.521, 7.768, 22.204], [3.829, 7.765, 23.735], [4.354, 0.597, 17.942], [3.834, 4.264, 23.737], [7.95, 0.759, 19.259], [5.27, 7.766, 22.208], [3.195, 9.386, 19.301], [4.158, 6.016, 21.925], [8.888, 0.908, 17.354], [1.388, 7.765, 23.68], [10.525, 4.269, 22.208], [0.067, 5.775, 18.069], [1.158, 9.47, 19.267], [9.08, 0.766, 23.729], [9.407, 9.52, 21.912], [5.572, 6.152, 18.089], [3.828, 0.76, 23.731], [1.438, 2.525, 21.724], [2.552, 4.062, 19.428], [0.118, 4.173, 20.06], [0.426, 0.708, 20.15], [4.334, 8.032, 18.418], [5.275, 4.268, 22.212], [9.051, 4.67, 16.237], [1.309, 2.401, 19.554], [7.969, 7.771, 19.174], [4.161, 2.518, 21.924], [1.434, 9.516, 21.721], [9.084, 4.266, 23.731], [5.27, 0.766, 22.205], [0.481, 7.742, 20.053], [2.397, 8.378, 15.799], [1.391, 4.268, 23.686], [1.407, 8.442, 17.481], [9.408, 6.018, 21.921], [9.618, 7.657, 16.86], [5.914, 3.282, 15.713], [9.523, 3.41, 14.902], [6.597, 4.802, 12.616], [6.528, 7.262, 10.979], [3.566, 4.435, 16.512], [7.922, 4.492, 19.476], [2.699, 1.939, 13.584], [4.461, 0.243, 13.756], [0.235, 9.265, 13.032], [1.266, 6.703, 15.338], [1.041, 3.928, 15.454], [3.896, 6.956, 15.282], [1.868, 1.572, 15.821], [7.776, 2.693, 17.666], [8.88, 8.57, 14.531], [7.87, 3.33, 14.129], [6.242, 5.683, 14.878], [2.378, 5.187, 15.226]]}, "run_times": ["melt and quench of 2 cells with the learned potential PET-MAD, 64 runs (163 atoms): 2,571 to 5,003 s each on 4 vCPUs (AMD EPYC, Intel Xeon).", "r²SCAN relaxation, 128 runs (163 atoms): 130 to 856 s each on 16 vCPUs (AMD EPYC, Intel Xeon).", "HSE06 single point, 4 runs (163 atoms): 419 to 709 s each on 16 vCPUs (AMD EPYC, Intel Xeon)."]}